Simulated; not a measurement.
{"formula": "Mn3Ge", "space_group": "Pm-3m", "property": "dilute substitutional solute", "of": {"solute": "Ag"}, "method": {"name": "r²SCAN supercell, relaxed in a fixed cell and corrected for its strain", "program": "dft", "known_error": "In pure non-magnetic metals, plain r²SCAN missed 22 measured heats of solution by 0.13 eV on average and up to 0.5, 32 changes of volume by 0.6 Å³ and up to 3.8, with transition metals' the worst, and 18 bindings with a vacancy by 0.07 eV and up to 0.2, and all three heats at saturation were 0.3 to 0.7 eV too high; no compound was checked; no magnet was checked in this functional."}, "notes": ["One atom of Ag took the place of one of Mn or Ge in an antiferromagnetic supercell of 64 atoms that repeats every 10.7 Å, and the atoms were relaxed in the fixed cell. Each of three unlike sites was calculated.", "The remaining notes are on the crystal's structure and ground state.", "A real form can lie above another if it is made at high pressure or temperature. DFT can also misrank two forms, as r²SCAN puts rutile above anatase, and hcp Co above bcc.", "A non-collinear magnetic order, of which none was calculated, may be lower.", "r²SCAN can give a metal moments that are too large, or that the real one lacks, and can choose the wrong order.", "r²SCAN's large moments on Mn made several metals' volumes over 5% too large in our tests."], "caution": "The crystal's structure or ground state is in some doubt; see the notes after the results.", "structure": {"cell": {"a": 3.809}, "sites": [["Mn", "3c", 0, 0.5, 0.5], ["Ge", "1a", 0, 0, 0]], "relaxed_in": "r²SCAN", "starting_structure": "a calculated one from the Materials Project"}, "values": {"replaces": "Mn", "heat_of_solution_from_its_element_eV": 0.84, "chemical_potential_of_the_replaced_atom_for_that_heat_from_its_element_eV": -0.05, "heat_of_solution_at_saturation_eV": 0.84, "change_of_volume_Å3_per_solute_atom": 10.2}, "ground_state": {"method": "r²SCAN", "program": "dft", "energy_above_hull_meV_per_atom": 21, "magnetic_order": "antiferromagnetic"}, "notes_on_the_results": {"notes": ["Its heat of solution on Mn is 0.84 eV, counted from fcc Ag (space group Fm-3m). By these energies the host lies above a mixture of other phases, and so can't grow in equilibrium. The conditions that those would set stand in for its growth, with a chemical potential, counted from the element at 0 K, of −0.05 eV for Mn. The heat would be 0.85 eV on Mn and 1.02 eV on Ge. None of the compounds of Ag that were calculated would form first in that growth, so the heat at saturation is the same. The higher the heat at saturation, the less dissolves. The host lies 21 meV per atom above its competing phases of other formulas, and is taken as level with them for the chemical potentials, which is a convention: setting them by the host and some of those phases could move a heat by many times that much.", "With the Ag on Mn, relaxing moves the nearest atoms: 4 Ge by 0.08 Å outwards on average; 8 Mn by 0.03 Å outwards on average. The Ag stays on the site, and as nearest neighbours has 8 Mn at 2.69 to 2.74 Å and 4 Ge at 2.72 to 2.80 Å. By the cell's stress and the host's bulk modulus, each atom of Ag would swell the crystal by 10.2 Å³, or 74% of a mean atom's volume. For the fixed cell's strain, 0.02 eV has been taken off its energy there. For a large misfit, larger cells changed the heats by up to 0.2 eV in our three tests, and may change them by more. The Ag itself has next to no moment. The cell has a net moment of 2.31 μB.", "On Mn the Ag would change the volume by +11.3 Å³, and has 8 Mn at 2.72 Å and 4 Ge at 2.79 Å. On Ge it would change the volume by +12.5 Å³, and has 12 Mn at 2.74 Å.", "No site between the atoms was calculated. Each cell was relaxed again after the Ag had been pushed 0.3 Å off its place, so that no symmetry could hold it. That gained no more than 0.02 eV. A lower form may still have been missed. Zero-point motion and the entropy of vibrations are left out.", "The remaining notes are on the crystal's structure and ground state.", "Another structure of this formula, one from our own calculations in space group I4/mmm, lies 15 meV per atom below the crystal.", "In its magnetic order, a distortion strains the crystal by up to 1.4% and shifts atoms by up to 0.07 Å, which is averaged out in the structure that is given."]}, "run_times": {"this_property": ["Choice of a supercell: 3 s on 16 vCPUs (AMD EPYC).", "r²SCAN single point, 12 runs (spin-polarised): from 14 s (8 atoms, 1,536 k-points) to 7.2 min (64 atoms, 192 k-points) on 16 vCPUs (AMD EPYC), summing to 27 min.", "r²SCAN relaxation in a fixed cell, 9 runs (64 atoms, 16 k-points, spin-polarised): from 65 s (4 steps) to 6.0 min (7 steps) on 16 vCPUs (AMD EPYC), summing to 24 min.", "Together these used 14 vCPU-hours.", "Its runs, timed or not, include those on the perfect crystal, but not any shared ones behind its elements' energies and its competing phases."]}}